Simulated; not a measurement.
{"formula": "Sr3Te4O11", "space_group": "P-1", "property": "effective masses", "method": {"name": "r²SCAN without spin–orbit coupling or phonons, as the bare bands' conductivity masses, averaged over each edge's carriers at 300 K", "program": "The DFT code and BoltzTraP2 26.3.1", "known_error": "We have no test on bands as narrow as its holes', whose masses depend strongly on the functional, and whose real carriers often hop as small polarons, while in our tests the electrons' masses of 12 semiconductors were 8% off HSE06's."}, "notes": ["A carrier's mass is the harmonic mean over directions.", "The distance to the next band is the least at one k-point, among the states within 0.1 eV of the edge.", "Coordinates of k are in the reciprocal axes of the conventional cell.", "The remaining notes are on the crystal's structure and ground state.", "A measured crystal that otherwise matches it is reported with a distortion to a lower symmetry, which the calculated one lacks.", "The gap in r²SCAN is typically 20 to 30% too narrow, by our tests."], "structure": {"cell": {"a": 7.538, "b": 9.309, "c": 9.587, "alpha": 97.95, "beta": 109.67, "gamma": 101.84}, "sites": [["Sr", "2i", 0.1366, 0.4201, 0.1777], ["Sr", "2i", 0.2956, 0.5414, 0.6155], ["Sr", "2i", 0.3093, 0.0316, 0.1189], ["Te", "2i", 0.0138, 0.7521, 0.2735], ["Te", "2i", 0.077, 0.8592, 0.7005], ["Te", "2i", 0.4596, 0.1959, 0.547], ["Te", "2i", 0.4966, 0.6899, 0.0393], ["O", "2i", 0.0084, 0.9361, 0.8595], ["O", "2i", 0.026, 0.6489, 0.0988], ["O", "2i", 0.0474, 0.605, 0.3857], ["O", "2i", 0.1679, 0.2853, 0.4055], ["O", "2i", 0.1989, 0.7253, 0.7983], ["O", "2i", 0.2978, 0.3593, 0.8088], ["O", "2i", 0.3085, 0.8616, 0.333], ["O", "2i", 0.3967, 0.3185, 0.1101], ["O", "2i", 0.4296, 0.1014, 0.8945], ["O", "2i", 0.4395, 0.597, 0.3732], ["O", "2i", 0.4794, 0.8092, 0.6243]], "relaxed_in": "r²SCAN", "starting_structure": "a calculated one from the Alexandria database"}, "values": {"electron_mass_mₑ": 1.9, "electron_masses_by_direction_mₑ": {"at 13° from [111]": 1.3, "at 4° from a": 1.4, "at 2° from [01−1]": 10}, "electron_density_of_states_mass_mₑ": 3.0, "effective_density_of_conduction_states_at_300_K_per_cm3": 1.3e+20, "conduction_bottom_at": "near k = (0.02, 0.25, −0.27)", "distance_to_the_next_conduction_band_eV": 0.16, "hole_mass_mₑ": 6.0, "hole_masses_by_direction_mₑ": {"at 24° from [101]": 2.7, "at 18° from [110]": 12, "at 11° from [011]": 22}, "hole_density_of_states_mass_mₑ": 7.8, "effective_density_of_valence_states_at_300_K_per_cm3": 5.5e+20, "valence_top_at": "near k = (0.17, −0.46, 0.33)", "distance_to_the_next_valence_band_eV": 0.0}, "ground_state": {"method": "r²SCAN", "program": "dft", "energy_above_hull_meV_per_atom": 0, "magnetic_order": "none"}, "run_times": {"this_property": ["r²SCAN single point with band energies, 7 runs (36 atoms, 18 k-points): from 15 s (bands at 14 k-points) to 72 s (bands at 285 k-points) on 16 vCPUs, summing to 5.3 min.", "BoltzTraP2, band interpolation and Boltzmann transport (36 atoms, 7 bands, 574 irreducible k-points): 30 s on 4 vCPUs (AMD EPYC).", "Together these used 86 vCPU-minutes."]}}